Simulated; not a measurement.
{"material": "amorphous SiO₂/largely crystalline HfO₂ with an oxide layer of 50% Al and 50% Dy", "family": "dipole layers between amorphous silica and largely crystalline hafnia", "design": {"dopant": "Al", "codopant": "Dy", "share": 50}, "added_cations_1e14_per_cm2": {"Al": 3.63, "Dy": 3.63}, "method": "Learned potentials made this structure. NEP89 quenched the two films, and PET-MAD relaxed them, and then, with every mass set to 25 u, melted the middle of the stack at 5000 K, held it at 3200 K for 4.5 ps, cooled it to 1400 K in 9 ps and then to 100 K, and relaxed it. r²SCAN in our DFT code at 500 eV (PAW, Γ point, dipole correction) then relaxed it for up to 12 steps, towards 0.12 eV/Å. Atoms tagged 0 stayed where the potentials put them, and those tagged 2 moved as one body. The undoped stacks' and crystalline oxides' values were calculated beforehand in our DFT code, with the same PAW files. A threshold shift is the vacuum step of a blank, which is the same stack with a layer of HfO₂, less this stack's. The learned potential is poor for open 4f shells, so it melted Y in place of Dy, and only the DFT relaxation tells the two apart. There Dy is trivalent, with its 4f electrons held in the core, so their levels are left out of the gap.", "check_against_measurements": "This method missed its check: for six elements, differences between mean shifts were 0.32 V off, where 0.25 was allowed and predicting no change gives 0.44. That supports a large change's direction, and not its size. The other quantities are unchecked. Measured with Al alone, in other stacks: +40 mV for each 10¹⁴/cm² (Suarez-Segovia et al., IEEE Electron Device Letters), and +0.12 V for 0.56 nm of its oxide (Zheng et al., IEEE Transactions on Electron Devices, 2022). Measured with Dy alone, in other stacks: about −0.25 V from a 1 nm cap, of which an unknown share reached the interface (Van Elshocht et al., Journal of Vacuum Science and Technology B 27, 209, 2009).", "limits": "There is no silicon channel, gate metal or fixed charge, and the layer was put at the interface by hand. The potentials have no explicit long-range electrostatics. PET-MAD's energies favour large dipoles more than r²SCAN's do, so it probably exaggerates differences between layers. The slab's free faces can set its gap. The melt's height is fixed by an assumed volume for each oxide, which the added thickness mostly repeats.", "note": "This is one small glass. Its step scatters from glass to glass by 0.6 to 1.2 V, depending on the layer, so only the mean of many is a prediction. A state's shares are as our DFT code divides it among the atoms, and another division would give other shares.", "caution": "Some of these results are doubtful; see the notes after them.", "zero_of_the_shifts": "The blank only adds HfO₂ to HfO₂, which should shift nothing, yet its vacuum step lies 0.26 ± 0.05 V from that of the stack with no layer, for an unknown cause. So the zero of these shifts is unsure by about that much, and those from the blank were mostly more negative than the measured ones. This layer's mean shift is negative from the blank and positive from the stack with no layer, so the calculation doesn't show which way it moves a threshold.", "threshold_shift_of_all_cells_V": {"mean": -0.203, "standard_error": 0.077, "cells": 127, "mean_from_the_stack_with_no_layer": 0.067}, "r2SCAN": {"vacuum_step_hafnia_less_silica_eV": -2.942, "slab_gap_eV": 2.982, "highest_filled_state_shares": {"O": 0.96, "Si": 0.03, "Hf": 0.0, "Al": 0.0, "Dy": 0.01}, "lowest_empty_state_shares": {"O": 0.4, "Si": 0.0, "Hf": 0.59, "Al": 0.0, "Dy": 0.0}, "threshold_shift_V": 1.036, "largest_force_left_eV_per_angstrom": 0.092, "dopants": {"Al": {"effective_coordination_number": 4.06, "oxygen_bond_angstrom": 1.789, "share_of_its_oxygens_on_Si": 0.36, "share_of_its_oxygens_on_Hf": 0.57}, "Dy": {"effective_coordination_number": 4.85, "oxygen_bond_angstrom": 2.256, "share_of_its_oxygens_on_Si": 0.45, "share_of_its_oxygens_on_Hf": 0.65}}, "Si_O_Si_bridges": 41, "oxygens_on_one_Si": 14, "O_O_bonds": 0}, "structure_from_the_learned_potentials": {"cell_angstrom": [10.5, 10.5, 29.0], "elements": "O O O O O Si O Si O O O O Si O Si O Si O Si O O O O Si O Si Si Si O Si O O O Si O Si Si O Si Si O O Si O O Si O Si O O O O O O O Si Si O O O O Si O O O O O O Si O O Si O Hf O O O O Hf Hf O O Hf O O Hf O O Hf O Hf O O O O O Hf O Hf O O O O O O O Hf O O O Hf Hf Hf O O Hf O Hf Hf O O O Hf Hf Hf O O O O O O Hf Hf Hf O O Hf O O O O O O Hf Al O O O O Al Al O Dy O O Al O O O Dy Dy O Dy O", "tags": "00010111010101100110000000010110111000000010110111001100010111111011110112222121121122112121222212112222122121122112121222111122211211121111121211111111111111111111", "positions_angstrom": [[1.98, 3.914, 7.998], [7.871, 2.614, 8.116], [5.545, 5.747, 6.62], [5.484, 8.372, 10.588], [4.013, 0.08, 6.04], [1.497, 0.933, 12.457], [4.155, 8.519, 12.608], [2.016, 5.63, 11.044], [9.98, 6.447, 5.238], [6.549, 2.214, 11.761], [4.756, 4.007, 8.387], [8.982, 1.113, 10.174], [0.583, 4.335, 8.727], [7.219, 9.905, 9.672], [3.098, 8.986, 13.743], [0.914, 9.46, 8.977], [7.845, 2.907, 6.501], [0.041, 0.244, 12.832], [2.111, 10.395, 9.577], [8.814, 4.104, 5.979], [8.344, 1.584, 5.665], [6.611, 7.559, 8.297], [1.002, 4.284, 5.584], [5.262, 9.753, 6.656], [1.362, 9.98, 6.463], [8.335, 0.04, 6.188], [10.143, 5.045, 6.078], [9.089, 0.894, 13.31], [5.351, 8.254, 6.032], [8.672, 7.172, 14.646], [8.072, 10.484, 12.396], [2.798, 0.661, 8.291], [8.357, 3.6, 10.613], [8.408, 10.209, 10.751], [3.957, 9.183, 15.128], [9.176, 7.733, 5.876], [5.084, 4.227, 6.818], [10.095, 8.07, 7.173], [2.203, 3.553, 6.41], [0.196, 9.522, 7.528], [6.27, 3.27, 6.25], [4.989, 9.603, 8.243], [4.952, 2.035, 11.745], [9.394, 0.018, 7.443], [8.852, 2.454, 12.985], [4.533, 4.457, 9.94], [2.123, 1.965, 6.105], [4.357, 9.378, 11.237], [9.125, 0.814, 14.968], [4.31, 2.494, 13.131], [6.756, 10.362, 6.527], [8.835, 9.25, 5.259], [4.773, 0.419, 11.434], [9.374, 8.957, 10.78], [10.26, 2.956, 8.9], [2.582, 0.539, 6.692], [6.294, 7.138, 6.749], [3.089, 9.315, 10.266], [7.734, 7.048, 6.069], [3.27, 5.498, 10.002], [5.698, 5.234, 10.731], [7.719, 3.282, 12.094], [7.238, 4.534, 12.944], [1.875, 8.0, 14.073], [1.654, 0.859, 10.822], [10.331, 5.324, 7.681], [4.259, 2.969, 10.604], [0.794, 4.912, 10.203], [8.812, 2.553, 9.455], [2.529, 10.378, 13.155], [3.7, 4.014, 6.001], [6.126, 8.844, 9.164], [1.585, 2.37, 13.106], [1.762, 7.298, 22.234], [5.26, 0.615, 23.762], [0.012, 0.928, 21.936], [5.259, 3.422, 23.7], [9.365, 3.817, 17.729], [8.763, 2.047, 22.229], [6.168, 0.971, 18.122], [5.412, 10.323, 16.702], [1.76, 0.615, 23.757], [3.434, 2.867, 19.445], [3.71, 0.93, 18.61], [5.264, 8.675, 23.708], [5.263, 7.299, 22.239], [4.54, 6.514, 16.881], [1.6, 9.929, 19.742], [3.513, 9.963, 23.334], [1.933, 7.362, 20.091], [0.014, 9.965, 23.332], [7.391, 8.034, 15.228], [3.512, 0.929, 21.942], [8.762, 5.862, 23.759], [5.257, 5.861, 23.762], [7.016, 8.707, 21.757], [3.227, 10.453, 16.679], [0.012, 6.181, 21.94], [9.572, 2.197, 16.518], [7.023, 8.351, 17.668], [1.76, 5.861, 23.755], [3.512, 6.182, 21.939], [1.758, 3.422, 23.695], [7.011, 6.183, 21.947], [2.771, 3.942, 17.895], [3.505, 3.451, 21.745], [0.009, 4.711, 23.324], [8.496, 7.023, 13.064], [0.012, 8.702, 21.754], [8.05, 0.931, 17.378], [0.099, 0.748, 19.525], [3.508, 4.712, 23.326], [5.261, 2.047, 22.233], [8.113, 4.927, 19.827], [4.625, 4.687, 19.616], [7.013, 9.965, 23.338], [5.328, 2.191, 20.153], [1.761, 2.047, 22.226], [6.921, 8.371, 19.632], [1.765, 8.673, 23.703], [8.761, 3.423, 23.698], [0.007, 3.453, 21.741], [6.414, 3.898, 19.666], [5.535, 8.109, 16.081], [0.097, 7.916, 19.368], [9.097, 2.135, 20.066], [7.01, 3.456, 21.747], [7.012, 0.932, 21.948], [8.764, 8.674, 23.711], [9.93, 8.254, 14.864], [5.837, 10.084, 19.611], [7.01, 4.712, 23.331], [9.795, 4.101, 19.724], [3.608, 9.621, 19.775], [9.496, 9.66, 18.951], [8.767, 0.616, 23.759], [0.038, 5.416, 16.859], [1.619, 2.256, 20.097], [5.225, 7.44, 20.054], [8.757, 7.476, 20.125], [0.3, 1.303, 17.647], [3.521, 8.705, 21.752], [0.329, 5.65, 18.895], [8.763, 7.301, 22.239], [2.386, 3.32, 16.255], [1.502, 9.57, 16.368], [1.848, 6.376, 16.158], [10.401, 7.662, 17.344], [3.634, 8.695, 18.103], [2.911, 3.504, 13.326], [1.071, 8.02, 15.723], [4.932, 6.731, 14.468], [6.22, 6.29, 12.464], [9.103, 5.905, 15.575], [2.514, 4.901, 12.402], [3.599, 5.959, 15.403], [6.304, 2.968, 17.954], [2.881, 1.705, 16.024], [0.63, 3.613, 15.99], [8.872, 9.404, 16.708], [10.452, 8.149, 12.373], [3.182, 4.288, 14.99], [3.492, 6.37, 18.786], [1.429, 7.072, 11.41]]}, "structure_after_r2SCAN": {"cell_angstrom": [10.5, 10.5, 29.0], "elements": "O O O O O Si O Si O O O O Si O Si O Si O Si O O O O Si O Si Si Si O Si O O O Si O Si Si O Si Si O O Si O O Si O Si O O O O O O O Si Si O O O O Si O O O O O O Si O O Si O Hf O O O O Hf Hf O O Hf O O Hf O O Hf O Hf O O O O O Hf O Hf O O O O O O O Hf O O O Hf Hf Hf O O Hf O Hf Hf O O O Hf Hf Hf O O O O O O Hf Hf Hf O O Hf O O O O O O Hf Al O O O O Al Al O Dy O O Al O O O Dy Dy O Dy O", "tags": "00010111010101100110000000010110111000000010110111001100010111111011110112222121121122112121222212112222122121122112121222111122211211121111121211111111111111111111", "positions_angstrom": [[1.98, 3.914, 7.998], [7.871, 2.614, 8.116], [5.545, 5.747, 6.62], [5.503, 8.362, 10.592], [4.013, 0.08, 6.04], [1.356, 0.857, 12.372], [3.994, 8.414, 12.517], [1.984, 5.634, 11.01], [9.98, 6.447, 5.238], [6.451, 2.191, 11.667], [4.756, 4.007, 8.387], [8.972, 1.117, 10.16], [0.583, 4.335, 8.727], [7.163, 9.956, 9.56], [2.821, 8.81, 13.561], [0.914, 9.46, 8.977], [7.845, 2.907, 6.501], [-0.114, 0.181, 12.693], [2.114, 10.378, 9.543], [8.814, 4.104, 5.979], [8.344, 1.584, 5.665], [6.611, 7.559, 8.297], [1.002, 4.284, 5.584], [5.262, 9.753, 6.656], [1.362, 9.98, 6.463], [8.335, 0.04, 6.188], [10.143, 5.045, 6.078], [8.908, 0.742, 13.172], [5.351, 8.254, 6.032], [8.389, 6.991, 14.346], [7.929, 10.351, 12.23], [2.798, 0.661, 8.291], [8.351, 3.572, 10.65], [8.366, 10.19, 10.603], [3.597, 8.907, 14.999], [9.176, 7.733, 5.876], [5.084, 4.227, 6.818], [10.095, 8.07, 7.173], [2.203, 3.553, 6.41], [0.196, 9.522, 7.528], [6.27, 3.27, 6.25], [4.989, 9.603, 8.243], [4.861, 1.983, 11.7], [9.394, 0.018, 7.443], [8.663, 2.335, 13.025], [4.461, 4.379, 9.916], [2.123, 1.965, 6.105], [4.323, 9.326, 11.205], [8.85, 0.489, 14.804], [4.209, 2.462, 13.076], [6.756, 10.362, 6.527], [8.835, 9.25, 5.259], [4.714, 0.357, 11.477], [9.327, 8.936, 10.565], [10.26, 2.956, 8.9], [2.582, 0.539, 6.692], [6.294, 7.138, 6.749], [3.096, 9.286, 10.198], [7.734, 7.048, 6.069], [3.248, 5.468, 10.0], [5.664, 5.095, 10.692], [7.614, 3.242, 12.077], [7.089, 4.455, 12.96], [1.563, 7.859, 13.865], [1.623, 0.834, 10.769], [10.331, 5.324, 7.681], [4.13, 2.895, 10.56], [0.764, 4.886, 10.216], [8.809, 2.562, 9.449], [2.34, 10.271, 13.092], [3.7, 4.014, 6.001], [6.107, 8.836, 9.142], [1.444, 2.296, 13.018], [1.293, 6.956, 21.956], [4.791, 0.273, 23.483], [-0.457, 0.586, 21.657], [4.79, 3.08, 23.421], [8.893, 3.598, 17.426], [8.294, 1.706, 21.951], [5.819, 0.696, 17.89], [5.036, 10.072, 16.506], [1.291, 0.273, 23.478], [2.981, 2.585, 19.188], [3.244, 0.65, 18.418], [4.794, 8.333, 23.429], [4.794, 6.957, 21.96], [4.163, 6.316, 16.679], [1.139, 9.643, 19.554], [3.044, 9.621, 23.055], [1.461, 7.026, 19.838], [-0.456, 9.623, 23.053], [7.064, 7.798, 14.914], [3.042, 0.587, 21.663], [8.293, 5.52, 23.481], [4.788, 5.519, 23.483], [6.547, 8.365, 21.478], [2.843, 10.209, 16.489], [-0.458, 5.839, 21.661], [9.19, 1.972, 16.252], [6.659, 8.088, 17.391], [1.291, 5.519, 23.476], [3.042, 5.84, 21.661], [1.289, 3.08, 23.416], [6.542, 5.841, 21.668], [2.289, 3.73, 17.708], [3.036, 3.109, 21.466], [-0.46, 4.369, 23.045], [8.287, 6.901, 12.753], [-0.458, 8.36, 21.475], [7.673, 0.693, 17.138], [-0.355, 0.446, 19.252], [3.039, 4.37, 23.047], [4.791, 1.705, 21.954], [7.686, 4.596, 19.621], [4.188, 4.394, 19.381], [6.544, 9.623, 23.059], [4.889, 1.89, 19.888], [1.291, 1.705, 21.947], [6.464, 8.061, 19.35], [1.296, 8.331, 23.424], [8.291, 3.081, 23.42], [-0.462, 3.111, 21.462], [5.965, 3.601, 19.404], [5.208, 7.856, 15.83], [-0.359, 7.61, 19.115], [8.62, 1.81, 19.794], [6.541, 3.114, 21.468], [6.543, 0.59, 21.669], [8.294, 8.332, 23.433], [9.618, 8.072, 14.62], [5.416, 9.78, 19.36], [6.541, 4.37, 23.052], [9.35, 3.787, 19.416], [3.146, 9.378, 19.553], [9.066, 9.365, 18.675], [8.297, 0.274, 23.48], [-0.36, 5.192, 16.59], [1.167, 1.962, 19.839], [4.796, 7.094, 19.777], [8.288, 7.172, 19.852], [-0.107, 1.1, 17.424], [3.051, 8.363, 21.473], [-0.165, 5.388, 18.639], [8.294, 6.959, 21.961], [1.995, 3.091, 16.048], [1.106, 9.365, 16.177], [1.483, 6.172, 15.923], [10.012, 7.412, 17.082], [3.161, 8.447, 17.911], [2.768, 3.415, 13.203], [0.725, 7.819, 15.505], [4.611, 6.499, 14.281], [6.04, 6.2, 12.386], [8.777, 5.705, 15.261], [2.442, 4.906, 12.391], [3.242, 5.769, 15.196], [5.837, 2.691, 17.694], [2.515, 1.482, 15.886], [0.253, 3.381, 15.759], [8.512, 9.176, 16.438], [10.259, 8.012, 12.16], [2.888, 4.082, 14.898], [3.06, 6.091, 18.532], [1.413, 7.096, 11.294]]}, "notes_on_the_results": {"known_limit": "Where our DFT code holds a lanthanide's 4f shell in the core, it uses pslibrary's PAW files with an added f projector. That projector was set by agreement with VASP, so a repeat in VASP isn't wholly independent. "}, "run_times": ["melt and quench of 2 cells with the learned potential PET-MAD, 64 runs (164 atoms): 2,225 to 6,183 s each on 4 vCPUs (AMD EPYC, Intel Xeon).", "r²SCAN relaxation in our DFT code, 128 runs (164 atoms): 113 to 864 s each on 16 vCPUs (AMD EPYC, Intel Xeon).", "HSE06 single point in our DFT code, 4 runs (164 atoms): 510 to 821 s each on 16 vCPUs (AMD EPYC, Intel Xeon)."]}